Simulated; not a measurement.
{"formula": "CrB2", "space_group": "P6/mmm", "property": "relaxed structure and ground state", "method": {"name": "PBEsol", "program": "VASP 6.6.1", "in_general": "The crystal is relaxed with density functional theory in VASP, a plane-wave PAW code, using PBEsol, a GGA functional, with spin. DFT starts from a learned potential's guess (PET-MAD or PET-OMat) where that lies near the starting structure, and from the starting structure too where the guess goes far. A few collinear magnetic orders are tried wherever a moment survives, and the relaxation keeps the starting symmetry unless such an order lowers it. All this is at 0 K, for perfectly ordered crystals, without zero-point energy, spin–orbit coupling, a Hubbard U or long-range dispersion forces. VASP gives the energies, forces and stresses, and our own optimiser moves the atoms and the cell, with the stress corrected for the finite cutoff."}, "values": {"volume_Å3_per_atom": 7.43, "density_g_per_cm3": 5.48, "formation_energy_eV_per_atom": -0.387, "band_gap_eV": 0.0, "magnetic_order": "antiferromagnetic", "net_spin_moment_μB_per_formula_unit": 0.0, "largest_atomic_spin_moment_μB": 0.87}, "structure": {"cell": {"a": 2.958, "c": 2.943}, "sites": [["Cr", "1a", 0, 0, 0], ["B", "2d", "1/3", "2/3", 0.5]], "relaxed_in": "PBEsol", "starting_structure": "a measured one from the Crystallography Open Database", "before_relaxation": {"space_group": "P6/mmm", "cell": {"a": 2.97, "c": 3.07}, "sites": [["Cr", "1a", 0, 0, 0], ["B", "2d", "1/3", "2/3", 0.5]]}}, "measured": ["Measured at an unlisted temperature: a = 2.970 Å and c = 3.070 Å (Post et al., Acta Metallurgica, 1954; COD 1510641). The relaxed volume is 4.9% smaller."], "notes_on_the_results": {"notes": ["Relaxed CrB₂: space group P6/mmm, 3 atoms in the primitive cell, 7.43 Å³ per atom, 5.48 g/cm³", "Neighbours: Cr has 12 B at 2.25 Å and 8 Cr (2 at 2.94 and 6 at 2.96 Å). B has 3 B at 1.71 Å and 6 Cr at 2.25 Å.", "Formation energy: −0.387 eV per atom, from bcc Cr (space group Im-3m) and α-rhombohedral B (space group R-3m).", "Magnetism: antiferromagnetic, with no net moment. Spins are opposed in half of the Cr–Cr pairs at 2.94 Å and in 2/3 at 2.96 Å. The moments within atomic spheres, whose radii are about 0.4 of each atom's shortest bond and so grow with it, are Cr ±0.87 μB.", "This is the lowest state found from 16 collinear starts. On the structure to which parallel spins first relaxed, rougher runs with fewer k-points give the states these energies in meV per Cr, by the share of Cr–Cr pairs that are opposed: all at 2.92 Å, 1/3 at 2.96 Å and 2/3 at 5.12 Å, −26; none at 2.92 Å, 2/3 at 2.96 Å and 1/3 at 5.12 Å, −16.6; all at 2.92 Å, none at 2.96 Å and none at 5.12 Å, −12.6; this order (half at 2.92 Å, 2/3 at 2.96 Å and 1/3 at 5.12 Å), −10.9; parallel (0.5 μB on Cr), 0. With each relaxed and with the full k-points, this state lies 30 meV per Cr below parallel spins. The order that is lowest in the list ends 10.7 meV per Cr above this one. The list leaves out further states, from −10.4 up.", "Parallel spins gain 12.7 meV per Cr by a distortion that changes the crystal's symmetry, to which an opposed order led, and the comparison allows for that.", "This order strains the crystal by up to 0.6% and shifts atoms by up to 0.07 Å, which is averaged out in the structure above.", "Band gap (PBEsol): none, so it is a metal. The density of states at the Fermi level, averaged over about 0.1 eV, is 0.45 per eV per atom."]}, "run_times": {"this_calculation": ["VASP, PBEsol single point, 30 runs: from 7 s (3 atoms, 11×11×11 k-mesh, light settings) to 16 min (12 atoms, 2,000 k-points, spin-polarised) on 16 vCPUs, summing to 54 min.", "The learned potential PET-OMat, finite-difference Hessian to precondition DFT's relaxation, 18 runs: from 9 s (12 atoms) to 16 s (6 atoms) on 4 vCPUs, summing to 3.1 min.", "VASP, PBEsol relaxation, 18 runs (spin-polarised): from 41 s (3 atoms, 10×10×10 k-mesh, 4 steps) to 41 min (12 atoms, 2,000 k-points, 3 steps) on 16 vCPUs, summing to 1.8 h.", "VASP, PBEsol single point with band energies (12 atoms, 2,000 k-points, bands at 369 k-points, spin-polarised): 16 min on 16 vCPUs (Intel Xeon).", "Together these used 47 vCPU-hours."]}}